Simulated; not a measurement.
{"formula": "CrO(PO4)", "space_group": "Pnma", "property": "shifts of the vibrations at Γ with pressure", "method": {"name": "harmonic modes at Γ, from force constants by displacements in r²SCAN+U, in cells with 2% less and more volume, with the shape and atoms relaxed, in the same magnetic order", "program": "The DFT code, with our own scripts for the modes and their slopes", "known_error": "We haven't tested a magnet's slopes against measurement, but in 14 insulators without moments, half of 62 measured slopes, all under 10 cm⁻¹ per GPa, were met within 0.4."}, "notes": ["A Grüneisen parameter is −d ln ν/d ln V, and a slope is that times the frequency over the bulk modulus, both at zero pressure and 0 K.", "In our tests, two codes' Grüneisen parameters differed by up to 0.15 for lines above 170 cm⁻¹, and mostly by up to 0.4 for those from 90 to 150, and none under 90 was compared. For a line near 90 cm⁻¹ that pressure softens fast, they were −5.9 and −4.4.", "Polar modes are taken at their transverse frequencies.", "The remaining notes are on the crystal's structure and ground state.", "In our tests on oxides, the gap in r²SCAN with a U missed measured ones by 0.5 eV on average, and was about as often too wide as too narrow.", "r²SCAN+U can choose the wrong magnetic order, or give one to a crystal that really has none."], "caution": "The crystal's structure or ground state is in some doubt; see the notes after the results.", "structure": {"cell": {"a": 7.92, "b": 6.003, "c": 7.062}, "sites": [["Cr", "4c", 0.1891, 0.25, 0.2089], ["P", "4c", 0.3804, 0.25, 0.6081], ["O", "4c", 0.0514, 0.25, 0.9927], ["O", "4c", 0.2329, 0.25, 0.4685], ["O", "4c", 0.3688, 0.25, 0.1273], ["O", "8d", 0.1325, 0.5485, 0.2422]], "relaxed_in": "r²SCAN+U (U = 1 eV on Cr)", "starting_structure": "a calculated one from the Alexandria database"}, "values": {"highest_mode_slope_cm-1_per_GPa": 1.9, "highest_mode_gruneisen_parameter": 0.05, "least_gruneisen_parameter_of_modes_from_50_cm-1": null, "modes": [{"frequency_cm-1": 68, "symmetry": "Au", "allowed_in": "neither Raman nor infrared", "gruneisen_parameter": 0.6, "slope_cm-1_per_GPa": 1.4, "kinetic_energy_and_motion": "O 66%, Cr 29%"}, {"frequency_cm-1": 72, "symmetry": "Ag", "allowed_in": "Raman", "gruneisen_parameter": null, "slope_cm-1_per_GPa": null, "kinetic_energy_and_motion": "O 50%, Cr 48%"}, {"frequency_cm-1": 89, "symmetry": "B3g", "allowed_in": "Raman", "gruneisen_parameter": 0.1, "slope_cm-1_per_GPa": 0.3, "kinetic_energy_and_motion": "O 95%"}, {"frequency_cm-1": 93, "symmetry": "B1g", "allowed_in": "Raman", "gruneisen_parameter": 2.1, "slope_cm-1_per_GPa": 6.3, "kinetic_energy_and_motion": "O 95%"}, {"frequency_cm-1": 114, "symmetry": "B2g", "allowed_in": "Raman", "gruneisen_parameter": 4.0, "slope_cm-1_per_GPa": 14.5, "kinetic_energy_and_motion": "O 80%, P 17%"}, {"frequency_cm-1": 115, "symmetry": "B1u", "allowed_in": "infrared", "gruneisen_parameter": 4.1, "slope_cm-1_per_GPa": 14.9, "kinetic_energy_and_motion": "O 58%, Cr 26%, P 16%"}, {"frequency_cm-1": 128, "symmetry": "B3g", "allowed_in": "Raman", "gruneisen_parameter": 0.8, "slope_cm-1_per_GPa": 3.1, "kinetic_energy_and_motion": "O 58%, P 22%, Cr 20%"}, {"frequency_cm-1": 135, "symmetry": "B3u", "allowed_in": "infrared", "gruneisen_parameter": null, "slope_cm-1_per_GPa": null, "kinetic_energy_and_motion": "O 69%, Cr 30%"}, {"frequency_cm-1": 137, "symmetry": "B1u", "allowed_in": "infrared", "gruneisen_parameter": null, "slope_cm-1_per_GPa": null, "kinetic_energy_and_motion": "O 78%, Cr 17%"}, {"frequency_cm-1": 137, "symmetry": "B1g", "allowed_in": "Raman", "gruneisen_parameter": 1.0, "slope_cm-1_per_GPa": 4.3, "kinetic_energy_and_motion": "O 66%, Cr 31%"}, {"frequency_cm-1": 142, "symmetry": "Ag", "allowed_in": "Raman", "gruneisen_parameter": 1.4, "slope_cm-1_per_GPa": 6.2, "kinetic_energy_and_motion": "O 65%, P 30%"}, {"frequency_cm-1": 145, "symmetry": "B3g", "allowed_in": "Raman", "gruneisen_parameter": 0.8, "slope_cm-1_per_GPa": 3.5, "kinetic_energy_and_motion": "O 85%, Cr 15%"}, {"frequency_cm-1": 167, "symmetry": "B2u", "allowed_in": "infrared", "gruneisen_parameter": 2.2, "slope_cm-1_per_GPa": 11.8, "kinetic_energy_and_motion": "O 95%"}, {"frequency_cm-1": 194, "symmetry": "B2g", "allowed_in": "Raman", "gruneisen_parameter": 0.2, "slope_cm-1_per_GPa": 1.3, "kinetic_energy_and_motion": "Cr 65%, O 35%"}, {"frequency_cm-1": 198, "symmetry": "Au", "allowed_in": "neither Raman nor infrared", "gruneisen_parameter": -0.03, "slope_cm-1_per_GPa": -0.2, "kinetic_energy_and_motion": "O 78%"}, {"frequency_cm-1": 200, "symmetry": "B2g", "allowed_in": "Raman", "gruneisen_parameter": 0.76, "slope_cm-1_per_GPa": 4.9, "kinetic_energy_and_motion": "O 57%, Cr 24%, P 19%"}, {"frequency_cm-1": 220, "symmetry": "Ag", "allowed_in": "Raman", "gruneisen_parameter": 1.34, "slope_cm-1_per_GPa": 9.4, "kinetic_energy_and_motion": "O 75%, Cr 24%"}, {"frequency_cm-1": 226, "symmetry": "B3u", "allowed_in": "infrared", "gruneisen_parameter": 0.47, "slope_cm-1_per_GPa": 3.4, "kinetic_energy_and_motion": "O 82%"}, {"frequency_cm-1": 253, "symmetry": "B1g", "allowed_in": "Raman", "gruneisen_parameter": 0.01, "slope_cm-1_per_GPa": 0.1, "kinetic_energy_and_motion": "O 82%, P 17%"}, {"frequency_cm-1": 256, "symmetry": "Au", "allowed_in": "neither Raman nor infrared", "gruneisen_parameter": 0.26, "slope_cm-1_per_GPa": 2.1, "kinetic_energy_and_motion": "O 99%"}, {"frequency_cm-1": 263, "symmetry": "B2u", "allowed_in": "infrared", "gruneisen_parameter": 0.3, "slope_cm-1_per_GPa": 2.6, "kinetic_energy_and_motion": "O 100%"}, {"frequency_cm-1": 275, "symmetry": "B1u", "allowed_in": "infrared", "gruneisen_parameter": 0.23, "slope_cm-1_per_GPa": 2.0, "kinetic_energy_and_motion": "O 79%"}, {"frequency_cm-1": 285, "symmetry": "B3u", "allowed_in": "infrared", "gruneisen_parameter": 0.72, "slope_cm-1_per_GPa": 6.6, "kinetic_energy_and_motion": "O 55%, Cr 32%"}, {"frequency_cm-1": 286, "symmetry": "B2g", "allowed_in": "Raman", "gruneisen_parameter": -0.29, "slope_cm-1_per_GPa": -2.6, "kinetic_energy_and_motion": "O 98%"}, {"frequency_cm-1": 294, "symmetry": "B1g", "allowed_in": "Raman", "gruneisen_parameter": 0.4, "slope_cm-1_per_GPa": 3.8, "kinetic_energy_and_motion": "O 71%, Cr 17%"}, {"frequency_cm-1": 301, "symmetry": "B2u", "allowed_in": "infrared", "gruneisen_parameter": -0.24, "slope_cm-1_per_GPa": -2.3, "kinetic_energy_and_motion": "O 96%"}, {"frequency_cm-1": 303, "symmetry": "Ag", "allowed_in": "Raman", "gruneisen_parameter": 0.11, "slope_cm-1_per_GPa": 1.1, "kinetic_energy_and_motion": "O 59%, Cr 29%"}, {"frequency_cm-1": 313, "symmetry": "B3u", "allowed_in": "infrared", "gruneisen_parameter": 0.69, "slope_cm-1_per_GPa": 6.9, "kinetic_energy_and_motion": "O 72%, P 24%"}, {"frequency_cm-1": 317, "symmetry": "Au", "allowed_in": "neither Raman nor infrared", "gruneisen_parameter": -0.32, "slope_cm-1_per_GPa": -3.2, "kinetic_energy_and_motion": "O 89%"}, {"frequency_cm-1": 319, "symmetry": "Ag", "allowed_in": "Raman", "gruneisen_parameter": -0.04, "slope_cm-1_per_GPa": -0.5, "kinetic_energy_and_motion": "O 76%"}, {"frequency_cm-1": 325, "symmetry": "B2g", "allowed_in": "Raman", "gruneisen_parameter": 0.46, "slope_cm-1_per_GPa": 4.8, "kinetic_energy_and_motion": "O 71%, P 27%"}, {"frequency_cm-1": 327, "symmetry": "B3g", "allowed_in": "Raman", "gruneisen_parameter": 0.18, "slope_cm-1_per_GPa": 1.9, "kinetic_energy_and_motion": "O 80%"}, {"frequency_cm-1": 332, "symmetry": "B1u", "allowed_in": "infrared", "gruneisen_parameter": 0.19, "slope_cm-1_per_GPa": 2.0, "kinetic_energy_and_motion": "O 76%, Cr 16%"}, {"frequency_cm-1": 363, "symmetry": "B2u", "allowed_in": "infrared", "gruneisen_parameter": -0.05, "slope_cm-1_per_GPa": -0.6, "kinetic_energy_and_motion": "O 80%, Cr 18%"}, {"frequency_cm-1": 377, "symmetry": "B3u", "allowed_in": "infrared", "gruneisen_parameter": 0.0, "slope_cm-1_per_GPa": 0.0, "kinetic_energy_and_motion": "O 48%, Cr 46%"}, {"frequency_cm-1": 378, "symmetry": "Au", "allowed_in": "neither Raman nor infrared", "gruneisen_parameter": 0.28, "slope_cm-1_per_GPa": 3.4, "kinetic_energy_and_motion": "O 80%"}, {"frequency_cm-1": 381, "symmetry": "Ag", "allowed_in": "Raman", "gruneisen_parameter": 0.4, "slope_cm-1_per_GPa": 4.9, "kinetic_energy_and_motion": "O 54%, Cr 31%"}, {"frequency_cm-1": 387, "symmetry": "B3g", "allowed_in": "Raman", "gruneisen_parameter": 0.2, "slope_cm-1_per_GPa": 2.4, "kinetic_energy_and_motion": "O 98%"}, {"frequency_cm-1": 391, "symmetry": "B1g", "allowed_in": "Raman", "gruneisen_parameter": 0.13, "slope_cm-1_per_GPa": 1.7, "kinetic_energy_and_motion": "O 98%"}, {"frequency_cm-1": 396, "symmetry": "B2g", "allowed_in": "Raman", "gruneisen_parameter": 0.11, "slope_cm-1_per_GPa": 1.3, "kinetic_energy_and_motion": "O 62%, Cr 31%"}, {"frequency_cm-1": 431, "symmetry": "Au", "allowed_in": "neither Raman nor infrared", "gruneisen_parameter": 0.13, "slope_cm-1_per_GPa": 1.8, "kinetic_energy_and_motion": "O 93%"}, {"frequency_cm-1": 437, "symmetry": "Ag", "allowed_in": "Raman", "gruneisen_parameter": 0.36, "slope_cm-1_per_GPa": 5.1, "kinetic_energy_and_motion": "O 90%"}, {"frequency_cm-1": 448, "symmetry": "B2u", "allowed_in": "infrared", "gruneisen_parameter": 0.05, "slope_cm-1_per_GPa": 0.8, "kinetic_energy_and_motion": "O 86%"}, {"frequency_cm-1": 450, "symmetry": "B1u", "allowed_in": "infrared", "gruneisen_parameter": 0.14, "slope_cm-1_per_GPa": 2.0, "kinetic_energy_and_motion": "O 84%"}, {"frequency_cm-1": 457, "symmetry": "B2g", "allowed_in": "Raman", "gruneisen_parameter": 0.41, "slope_cm-1_per_GPa": 6.0, "kinetic_energy_and_motion": "O 69%, Cr 29%"}, {"frequency_cm-1": 465, "symmetry": "B3u", "allowed_in": "infrared", "gruneisen_parameter": 0.41, "slope_cm-1_per_GPa": 6.1, "kinetic_energy_and_motion": "O 96%"}, {"frequency_cm-1": 469, "symmetry": "B1g", "allowed_in": "Raman", "gruneisen_parameter": -0.07, "slope_cm-1_per_GPa": -1.0, "kinetic_energy_and_motion": "O 87%"}, {"frequency_cm-1": 469, "symmetry": "B1u", "allowed_in": "infrared", "gruneisen_parameter": 0.34, "slope_cm-1_per_GPa": 5.1, "kinetic_energy_and_motion": "Cr 53%, O 46%"}, {"frequency_cm-1": 479, "symmetry": "B3g", "allowed_in": "Raman", "gruneisen_parameter": 0.02, "slope_cm-1_per_GPa": 0.3, "kinetic_energy_and_motion": "O 83%, Cr 16%"}, {"frequency_cm-1": 561, "symmetry": "Au", "allowed_in": "neither Raman nor infrared", "gruneisen_parameter": 0.18, "slope_cm-1_per_GPa": 3.2, "kinetic_energy_and_motion": "Cr 41%, O 35%, P 24%"}, {"frequency_cm-1": 572, "symmetry": "B3g", "allowed_in": "Raman", "gruneisen_parameter": 0.1, "slope_cm-1_per_GPa": 1.9, "kinetic_energy_and_motion": "O 42%, Cr 29%, P 28%"}, {"frequency_cm-1": 572, "symmetry": "B1g", "allowed_in": "Raman", "gruneisen_parameter": 0.19, "slope_cm-1_per_GPa": 3.5, "kinetic_energy_and_motion": "O 44%, Cr 32%, P 24%"}, {"frequency_cm-1": 573, "symmetry": "B2u", "allowed_in": "infrared", "gruneisen_parameter": 0.17, "slope_cm-1_per_GPa": 3.1, "kinetic_energy_and_motion": "Cr 40%, O 34%, P 27%"}, {"frequency_cm-1": 602, "symmetry": "B1u", "allowed_in": "infrared", "gruneisen_parameter": 0.22, "slope_cm-1_per_GPa": 4.2, "kinetic_energy_and_motion": "O 61%, P 37%"}, {"frequency_cm-1": 605, "symmetry": "B3u", "allowed_in": "infrared", "gruneisen_parameter": 0.13, "slope_cm-1_per_GPa": 2.5, "kinetic_energy_and_motion": "O 59%, P 34%"}, {"frequency_cm-1": 606, "symmetry": "B2g", "allowed_in": "Raman", "gruneisen_parameter": 0.26, "slope_cm-1_per_GPa": 5.1, "kinetic_energy_and_motion": "O 63%, P 35%"}, {"frequency_cm-1": 613, "symmetry": "Ag", "allowed_in": "Raman", "gruneisen_parameter": 0.18, "slope_cm-1_per_GPa": 3.5, "kinetic_energy_and_motion": "O 68%, P 26%"}, {"frequency_cm-1": 632, "symmetry": "Ag", "allowed_in": "Raman", "gruneisen_parameter": 0.05, "slope_cm-1_per_GPa": 1.0, "kinetic_energy_and_motion": "O 58%, P 29%"}, {"frequency_cm-1": 634, "symmetry": "B1u", "allowed_in": "infrared", "gruneisen_parameter": 0.13, "slope_cm-1_per_GPa": 2.6, "kinetic_energy_and_motion": "O 66%, P 27%"}, {"frequency_cm-1": 656, "symmetry": "B3u", "allowed_in": "infrared", "gruneisen_parameter": 0.02, "slope_cm-1_per_GPa": 0.4, "kinetic_energy_and_motion": "O 60%, P 26%"}, {"frequency_cm-1": 663, "symmetry": "B2g", "allowed_in": "Raman", "gruneisen_parameter": 0.17, "slope_cm-1_per_GPa": 3.7, "kinetic_energy_and_motion": "O 61%, P 26%"}, {"frequency_cm-1": 949, "symmetry": "Au", "allowed_in": "neither Raman nor infrared", "gruneisen_parameter": 0.3, "slope_cm-1_per_GPa": 9.0, "kinetic_energy_and_motion": "O 60%, P 39%; stretches P–O"}, {"frequency_cm-1": 950, "symmetry": "B2u", "allowed_in": "infrared", "gruneisen_parameter": 0.3, "slope_cm-1_per_GPa": 9.1, "kinetic_energy_and_motion": "O 61%, P 39%; stretches P–O"}, {"frequency_cm-1": 952, "symmetry": "B3g", "allowed_in": "Raman", "gruneisen_parameter": 0.29, "slope_cm-1_per_GPa": 8.8, "kinetic_energy_and_motion": "O 60%, P 40%; stretches P–O"}, {"frequency_cm-1": 955, "symmetry": "B1g", "allowed_in": "Raman", "gruneisen_parameter": 0.29, "slope_cm-1_per_GPa": 9.0, "kinetic_energy_and_motion": "O 58%, P 41%; stretches P–O"}, {"frequency_cm-1": 996, "symmetry": "Ag", "allowed_in": "Raman", "gruneisen_parameter": 0.15, "slope_cm-1_per_GPa": 4.8, "kinetic_energy_and_motion": "O 64%, P 36%; stretches P–O"}, {"frequency_cm-1": 997, "symmetry": "B1u", "allowed_in": "infrared", "gruneisen_parameter": 0.14, "slope_cm-1_per_GPa": 4.4, "kinetic_energy_and_motion": "O 62%, P 38%; stretches P–O"}, {"frequency_cm-1": 1001, "symmetry": "B3u", "allowed_in": "infrared", "gruneisen_parameter": 0.09, "slope_cm-1_per_GPa": 2.9, "kinetic_energy_and_motion": "O 71%, P 29%; stretches P–O"}, {"frequency_cm-1": 1009, "symmetry": "Ag", "allowed_in": "Raman", "gruneisen_parameter": 0.21, "slope_cm-1_per_GPa": 6.9, "kinetic_energy_and_motion": "O 66%, P 34%; stretches P–O"}, {"frequency_cm-1": 1014, "symmetry": "B2g", "allowed_in": "Raman", "gruneisen_parameter": 0.24, "slope_cm-1_per_GPa": 7.6, "kinetic_energy_and_motion": "O 64%, P 36%; stretches P–O"}, {"frequency_cm-1": 1030, "symmetry": "B2g", "allowed_in": "Raman", "gruneisen_parameter": 0.02, "slope_cm-1_per_GPa": 0.5, "kinetic_energy_and_motion": "O 95%; stretches P–O"}, {"frequency_cm-1": 1034, "symmetry": "B3u", "allowed_in": "infrared", "gruneisen_parameter": 0.15, "slope_cm-1_per_GPa": 5.0, "kinetic_energy_and_motion": "O 94%; stretches P–O"}, {"frequency_cm-1": 1045, "symmetry": "B1u", "allowed_in": "infrared", "gruneisen_parameter": 0.09, "slope_cm-1_per_GPa": 3.0, "kinetic_energy_and_motion": "O 99%; stretches P–O"}, {"frequency_cm-1": 1059, "symmetry": "Ag", "allowed_in": "Raman", "gruneisen_parameter": 0.03, "slope_cm-1_per_GPa": 1.0, "kinetic_energy_and_motion": "O 99%; stretches P–O"}, {"frequency_cm-1": 1071, "symmetry": "B3u", "allowed_in": "infrared", "gruneisen_parameter": -0.22, "slope_cm-1_per_GPa": -7.6, "kinetic_energy_and_motion": "O 76%, Cr 23%; stretches Cr–O"}, {"frequency_cm-1": 1075, "symmetry": "Ag", "allowed_in": "Raman", "gruneisen_parameter": -0.22, "slope_cm-1_per_GPa": -7.7, "kinetic_energy_and_motion": "O 77%, Cr 22%; stretches Cr–O"}, {"frequency_cm-1": 1087, "symmetry": "B2g", "allowed_in": "Raman", "gruneisen_parameter": -0.03, "slope_cm-1_per_GPa": -0.9, "kinetic_energy_and_motion": "O 72%, Cr 18%; stretches Cr–O and P–O"}, {"frequency_cm-1": 1088, "symmetry": "B1u", "allowed_in": "infrared", "gruneisen_parameter": -0.05, "slope_cm-1_per_GPa": -1.6, "kinetic_energy_and_motion": "O 71%, Cr 24%; stretches Cr–O"}, {"frequency_cm-1": 1139, "symmetry": "B2g", "allowed_in": "Raman", "gruneisen_parameter": -0.03, "slope_cm-1_per_GPa": -0.9, "kinetic_energy_and_motion": "O 72%, P 20%; stretches P–O"}, {"frequency_cm-1": 1149, "symmetry": "B1u", "allowed_in": "infrared", "gruneisen_parameter": -0.02, "slope_cm-1_per_GPa": -0.9, "kinetic_energy_and_motion": "O 70%, P 28%; stretches P–O"}, {"frequency_cm-1": 1159, "symmetry": "B3u", "allowed_in": "infrared", "gruneisen_parameter": 0.05, "slope_cm-1_per_GPa": 1.9, "kinetic_energy_and_motion": "O 69%, P 31%; stretches P–O"}], "bulk_modulus_GPa": 31, "percent_change_of_axes_for_1_percent_of_volume": {"a": 0.51, "b": 0.02, "c": 0.46}}, "ground_state": {"method": "r²SCAN+U", "program": "dft", "energy_above_hull_meV_per_atom": 32, "magnetic_order": "antiferromagnetic"}, "notes_on_the_results": {"notes": ["The lines at 72, 135 and 137 cm⁻¹ move too unevenly on the two sides to have a single slope. Squeezing and stretching give Grüneisen parameters of 5.22 and 3.07 at 72 cm⁻¹; 2.85 and 1.49 at 135 cm⁻¹; 2.81 and 1.63 at 137 cm⁻¹. Any other figure for such a line is the mean of the two sides', and counts as no value.", "A separate calculation of its harmonic spectrum, by frozen waves, found no imaginary mode at its own wavevectors.", "The remaining notes are on the crystal's structure and ground state.", "Another structure of this formula, one from the Materials Project in space group P4/n, lies 6 meV per atom below the crystal."]}, "run_times": {"this_property": ["r²SCAN+U relaxation in a fixed cell, 8 runs (28 atoms, 120 k-points, spin-polarised): from 46 s (2 steps) to 98 s (6 steps) on 16 vCPUs (AMD EPYC), summing to 10 min.", "r²SCAN+U finite-difference Γ-point phonons with their ground state, 3 runs (28 atoms, 48 k-points, spin-polarised): 12 to 17 min each on 16 vCPUs (Intel Xeon), summing to 43 min.", "Together these used 14 vCPU-hours."]}}